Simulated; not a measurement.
{"title": "W dissolved in Zr", "series": ["Guests in Zr, on the host's site", "W in elemental metals, on the host's site"], "method": "Plane-wave PAW DFT in our DFT code, in a neutral periodic cell of the ideal crystal, of fixed size, at 0 K, with no zero-point energy or spin–orbit coupling. The learned potential PET-MAD-S 1.6 proposed starting structures, and gives none of the values. r²SCAN relaxed them with quicker settings: a 2×2×2 k-mesh, a smearing of 0.2 eV, coarser grids, larger cores for a host's late metals, and plane waves that fade out around 390 eV. r²SCAN's energies are single points at those structures, on a 5×5×4 mesh (interpolated from a coarser one) with that cutoff at 390 eV and a search for lower electronic and magnetic states, and are extrapolated from a smearing of 0.1 eV to none. PBEsol, RPBE and optB86b-vdW gave single points on the coarse mesh, with spin only where r²SCAN has moments and with those structures stretched to each one's own lattice, and take r²SCAN's correction for the mesh.", "definitions": "A solution energy is that of putting one guest atom in the crystal, and is positive where that costs energy. The guest comes from body-centred cubic W. A removed host atom joins the host. A relaxation volume is by how much the defect would swell the crystal at a fixed shape (which the bulk modulus also assumes), from the cell's pressure. The strain energy is roughly what that swelling would take off the solution energy, and hasn't been taken off. A route's highest saddle includes the making of any vacancy, and so is its activation energy in equilibrium, along its easiest direction. Routes and sites that aren't listed aren't compared, and may be lower.", "known_errors": "These solution energies haven't been checked against measurements. In metals, solutes' activation energies by vacancies were on average 6% off the measured ones, and their differences 74%. That misses our mark for the differences. In tests, a final mesh 1.6 times as dense moved 9 solution energies by 0.03 eV on average (0.9% of their size, and 0.06 eV at most). Cells of twice the size moved 15 solution energies by 0.05 eV on average (1.4% of their size, and 0.19 eV at most). VASP in our DFT code's place moved 9 solution energies by 0.01 eV on average (0.3% of their size, and 0.03 eV at most).", "host": {"name": "Zr", "structure": "hexagonal close-packed", "space_group": "P6_3/mmc (194)", "r²SCAN lattice constants, Å": [3.245, 3.245, 5.155], "r²SCAN bulk modulus, GPa": 95, "supercell": "96 sites, at least 12.98 Å from their images"}, "sites": {"on the Zr site": {"solution energy, eV": {"r²SCAN": 1.58, "PBEsol": 1.41, "RPBE": 1.42, "optB86b-vdW": 1.36}, "agreement": "r²SCAN, PBEsol, RPBE and optB86b-vdW put it from 1.36 to 1.58 eV, a spread of 14% of r²SCAN's value.", "in r²SCAN": {"guest's nearest atoms' distances, Å": {"Zr": [3.03, 3.04, 3.04, 3.05, 3.08, 3.08, 3.14, 3.18, 3.18, 3.23, 3.3, 3.32]}, "guest's moment, μB": 0.0, "relaxation volume, Å³": -10.4, "those distances in the perfect crystal, Å": {"Zr": [3.19, 3.19, 3.19, 3.19, 3.19, 3.19, 3.24, 3.24, 3.24, 3.24, 3.24, 3.24]}, "guest's distance from the site, Å": 0.18, "largest move of a host atom, Å": 0.12, "strain energy of the fixed cell, eV": 0.01, "atoms around the guest (x y z from it, Å)": "Zr -1.55 -2.60 0.00; Zr -1.53 -0.73 -2.52; Zr -1.53 -0.73 2.52; Zr 1.62 -2.59 0.00; Zr 1.61 -0.71 2.52; Zr 1.61 -0.71 -2.52; Zr -3.14 0.20 0.00; Zr 0.04 1.95 -2.51; Zr 0.04 1.95 2.51; Zr 3.22 0.21 0.00; Zr -1.58 2.90 0.00; Zr 1.65 2.88 0.00"}}}, "compared": {"each route's highest saddle over the guest on its lowest site, eV": {"by vacancies": {"r²SCAN": 2.98, "PBEsol": 2.79, "RPBE": 2.69, "optB86b-vdW": 2.76}}}, "run_times": ["r²SCAN relaxation of the perfect supercell, in our DFT code (96 atoms): 91 s on 16 vCPUs (AMD EPYC).", "r²SCAN single points at the full cutoff, on the fine mesh with a search for lower electronic states, and on the coarse mesh, in our DFT code, 2 runs (96 atoms): 557 to 1,147 s each on 16 vCPUs (AMD EPYC).", "single points in PBEsol, RPBE, optB86b-vdW, in our DFT code, 2 runs (96 atoms): 147 to 273 s each on 8 vCPUs (AMD EPYC).", "relaxations of a reference crystal or molecule in each functional, in our DFT code, 4 runs (1 to 2 atoms): 4 to 13 s each on 8 vCPUs (AMD EPYC).", "a search for single sites' forms with the learned potential PET-MAD-S 1.6, which only proposes structures (96 atoms): 77 s on 4 vCPUs (AMD EPYC).", "r²SCAN relaxations of one site, in our DFT code (96 atoms): 568 s on 8 vCPUs (AMD EPYC)."]}